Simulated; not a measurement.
{"formula": "SmScGe", "space_group": "I4/mmm", "property": "plasma frequency and Fermi velocity", "method": {"name": "r²SCAN", "program": "Our DFT code and BoltzTraP2 26.3.1", "known_error": "In our tests on 28 metals, its plasma frequencies missed the measured ones by 13% in the median and were mostly too high, most of all in the magnets Fe and FeSn, at 1.7 and 2.6 times the measured."}, "notes": ["BoltzTraP2 interpolated the bands from 335 irreducible k-points. The sums over the Fermi surface are at 300 K, without spin–orbit coupling. The plasma frequency is Drude's, unscreened. All electrons are taken to have one mean free path λ, which isn't calculated. Correlations that make electrons heavier are left out.", "These are the figures of the magnetic order that is given, and can change much with that order.", "The remaining notes are on the crystal's structure and ground state.", "Sm is calculated as trivalent, with its 4f electrons held in the core, so their moment and levels are left out. Its PAW file is pslibrary's, regenerated with an added f projector that was set by agreement with VASP.", "r²SCAN can give a metal moments that are too large, or that the real one lacks, and can choose the wrong order."], "structure": {"cell": {"a": 4.281, "c": 15.799}, "sites": [["Sm", "4e", 0, 0, 0.1776], ["Sc", "4c", 0, 0.5, 0], ["Ge", "4e", 0, 0, 0.3759]], "relaxed_in": "r²SCAN", "starting_structure": "a calculated one from the Open Quantum Materials Database"}, "values": {"plasma_frequency_eV": 2.16, "rms_fermi_velocity_1e5_m_per_s": 2.91, "resistivity_times_mean_free_path_1e-16_ohm_m2": 33.4, "lowest_plasma_frequency_eV": 1.48, "highest_plasma_frequency_eV": 2.43, "resistivity_times_mean_free_path_along_best_axis_1e-16_ohm_m2": 26.4, "resistivity_times_mean_free_path_along_worst_axis_1e-16_ohm_m2": 71.0, "spin_polarisation_of_current_percent": 67}, "ground_state": {"method": "r²SCAN", "program": "our DFT code", "energy_above_hull_meV_per_atom": 0, "magnetic_order_without_4f_moments": "ferromagnetic"}, "notes_on_the_results": {"notes": ["The plasma frequency is 2.43 eV in the ab plane and 1.48 along c, with a root mean square of 2.16.", "The resistivity times λ is 26.4 × 10⁻¹⁶ Ω m² in the ab plane and 71.0 along c, with a harmonic mean of 33.4.", "The mean plasma frequency is 1.97 eV for the majority spin and 0.87 eV for the minority spin, which add in squares. In these sums the two spins have 0.37 and 0.14 states per eV and atom, with root-mean-square velocities of 3.12 and 2.25 × 10⁵ m/s. With one relaxation time, the current's spin polarisation is 67%, in favour of the majority spin."]}, "run_times": {"this_property": ["Our DFT code, r²SCAN single point with band energies (6 atoms, 576 k-points, bands at 60 k-points, spin-polarised): 24 s on 4 vCPUs (AMD EPYC).", "Our DFT code, r²SCAN single point with band energies, 4 runs (6 atoms, 576 k-points, spin-polarised): from 14 s (bands at 335 k-points) to 22 s (bands at 320 k-points) on 16 vCPUs (AMD EPYC), summing to 69 s.", "BoltzTraP2, band interpolation and Boltzmann transport, 3 runs (6 atoms, 11 bands): from 6 s (60 irreducible k-points) to 7 s (335 irreducible k-points) on 4 vCPUs (AMD EPYC), summing to 19 s.", "Together these used 21 vCPU-minutes."]}}